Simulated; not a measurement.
{"formula": "CaMn2(P2O7)2", "space_group": "P1", "property": "effective masses", "method": {"name": "r²SCAN+U without spin–orbit coupling or phonons, as the bare bands' conductivity masses, averaged over each edge's carriers at 300 K", "program": "The DFT code and BoltzTraP2 26.3.1"}, "notes": ["A carrier's mass is the harmonic mean over directions.", "The distance to the next band is the least at one k-point, among the states within 0.1 eV of the edge.", "A density-of-states mass is that of one band with both spins which would hold as many carriers.", "The moments are held in their order, which a real crystal may have lost at 300 K. Another order, even of nearly the same energy, can halve or double a heavy mass.", "Values are capped at 50 mₑ. A heavier mass is only rough, and the interpolation's noise can make it far too light.", "These masses can depend strongly on the U, and with the same U two codes differed by a quarter in one of our tests. Real carriers in such a crystal may hop as small polarons, which are left out.", "Coordinates of k are in the reciprocal axes of the conventional cell.", "The remaining notes are on the crystal's structure and ground state.", "In our tests on oxides, the gap in r²SCAN with a U missed measured ones by 0.5 eV on average, and was about as often too wide as too narrow.", "r²SCAN+U can choose the wrong magnetic order, or give one to a crystal that really has none."], "caution": "Some of these results are doubtful; see the notes after them.", "values": {"electron_mass_mₑ": 1.1, "electron_masses_by_direction_mₑ": {"at 9° from a": 0.64, "at 9° from the normal to the ac plane": 0.86, "normal to the ab plane": "over 50"}, "electron_density_of_states_mass_mₑ": 1.7, "effective_density_of_conduction_states_at_300_K_per_cm3": 5.6e+19, "conduction_bottom_at": "Γ", "distance_to_the_next_conduction_band_of_its_spin_eV": 2.68, "distance_to_the_conduction_bottom_of_the_other_spin_eV": 0.14, "hole_mass_mₑ": 5.9, "hole_masses_by_direction_mₑ": {"at 7° from the normal to the ac plane": 3.1, "at 14° from a": 8.4, "at 15° from the normal to the ab plane": 16}, "hole_density_of_states_mass_mₑ": 5.0, "effective_density_of_valence_states_at_300_K_per_cm3": 2.8e+20, "valence_top_at": "zone-boundary point k = (0.5, 0.5, 0.5)", "distance_to_the_next_valence_band_of_its_spin_eV": 0.17, "distance_to_the_valence_top_of_the_other_spin_eV": 0.04}, "structure": {"cell": {"a": 6.196, "b": 6.195, "c": 7.379, "alpha": 88.66, "beta": 65.09, "gamma": 82.62}, "sites": [["Ca", "1a", -0.0045, 0.0103, 0.0058], ["Mn", "1a", 0.2689, 0.4825, 0.1662], ["Mn", "1a", 0.591, 0.1831, 0.6934], ["P", "1a", 0.1314, 0.2227, 0.5827], ["P", "1a", 0.3763, 0.9732, 0.1918], ["P", "1a", 0.4753, 0.6935, 0.6807], ["P", "1a", 0.719, 0.4515, 0.2829], ["O", "1a", 0.1263, 0.4253, 0.4704], ["O", "1a", 0.2119, 0.7594, 0.7669], ["O", "1a", 0.2372, 0.7971, 0.1652], ["O", "1a", 0.265, 0.0243, 0.425], ["O", "1a", 0.2658, 0.2171, 0.717], ["O", "1a", 0.2989, 0.1729, 0.0912], ["O", "1a", 0.5457, 0.4856, 0.773], ["O", "1a", 0.568, 0.6361, 0.4466], ["O", "1a", 0.5873, 0.4378, 0.1497], ["O", "1a", 0.6197, 0.8733, 0.6885], ["O", "1a", 0.6377, 0.9122, 0.116], ["O", "1a", 0.7423, 0.2365, 0.3805], ["O", "1a", 0.8871, 0.1578, 0.7249], ["O", "1a", 0.9655, 0.5189, 0.1511]], "relaxed_in": "r²SCAN+U (U = 1.7 eV on Mn)", "starting_structure": "a calculated one from the Materials Project"}, "ground_state": {"method": "r²SCAN+U", "program": "dft", "energy_above_hull_meV_per_atom": 27, "magnetic_order": "ferrimagnetic"}, "notes_on_the_results": {"notes": ["Electrons, whose edge lies at Γ: 0.64 mₑ at 9° from a, 0.86 at 9° from the normal to the ac plane and 2600 normal to the ab plane, with a harmonic mean of 1.09. Their density-of-states mass, that of one band with both spins which would hold as many carriers as all their valleys do, is 1.71 mₑ. At the edge's own wavevector, the next band of its spin lies 2.78 eV higher. Among the states within 0.1 eV of the edge, that vertical distance falls to about 2.68 eV. The other spin's edge lies about 0.14 eV higher.", "HSE06 puts the conduction bottom at zone-boundary point k = (0, 0, 0.5), so the electrons' masses may differ from these.", "The gap of these bands, 1.39 eV, is well under HSE06's, 2.90, but HSE06 can overstate the gaps of such compounds, so either may be the nearer.", "The remaining notes are on the crystal's structure and ground state.", "Its opposed Mn moments are equal, as in an antiferromagnet, and it counts as ferrimagnetic only because no symmetry relates their sites."], "on_the_method": {"known_error": "We have no test on magnets or on bands as narrow as its holes', whose masses depend strongly on the functional and the U, and whose real carriers often hop as small polarons."}}, "run_times": {"this_property": ["r²SCAN+U single point with band energies, 6 runs (21 atoms, 168 k-points, spin-polarised): from 41 s (bands at 1 k-point) to 96 s (bands at 122 k-points) on 16 vCPUs (AMD EPYC), summing to 7.9 min.", "BoltzTraP2, band interpolation and Boltzmann transport (21 atoms, 8 bands, 649 irreducible k-points): 16 s on 4 vCPUs (AMD EPYC).", "Together these used 2.1 vCPU-hours."]}}